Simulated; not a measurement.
{"formula": "LiZnH3", "space_group": "P2_1/m", "property": "refractive index and optical absorption", "method": {"name": "r²SCAN+rVV10 by independent particles, moved to HSE06's gap, without excitons, local fields, phonons or spin–orbit coupling", "program": "dft", "known_error": "In our tests on 54 crystals with direct gaps over 1.2 eV, it missed the refractive index measured below the gap by 3% on average, while Abbe numbers were about a quarter too high, and absorption near the edge was often only half the measured."}, "notes": ["Local fields would lower the index and the absorption most for light polarised perpendicular to its layers. In our tests on four layered semiconductors, that index less the one within the layers was 0.2 to 0.6 too high, so a large birefringence may be half the real one, and a small one many times too small or of the wrong sign.", "Coordinates of k are in the reciprocal axes of the conventional cell.", "The remaining notes are on the crystal's structure and ground state.", "The gap in r²SCAN+rVV10 is typically 20 to 30% too narrow, by our tests."], "structure": {"cell": {"a": 5.202, "b": 2.81, "c": 6.759, "beta": 97.02}, "sites": [["Li", "2e", 0.1872, 0.25, 0.1475], ["Zn", "2e", 0.2958, 0.25, 0.708], ["H", "2e", 0.0721, 0.25, 0.8601], ["H", "2e", 0.5845, 0.25, 0.824], ["H", "2e", 0.7531, 0.25, 0.4367]], "relaxed_in": "r²SCAN+rVV10", "starting_structure": "a calculated one from the Alexandria database"}, "values": {"refractive_index_at_long_wavelengths": 1.93, "electronic_permittivity": 3.72, "refractive_index_at_589_nm": 1.99, "refractive_index_at_589_nm_by_polarisation": {"at 21° from c": 1.91, "at 14° from a": 1.97, "along b": 2.08}, "birefringence_at_long_wavelengths": 0.15, "birefringence_at_589_nm": 0.173, "abbe_number": 22, "onset_of_direct_absorption_at_1_per_μm_eV": 4.57, "onset_above_band_gap_eV": 0.03, "onset_of_direct_absorption_at_10_per_μm_eV": 5.27, "direct_absorption_at_589_nm_per_μm": 0, "efficiency_of_an_ideal_solar_cell_0.5_μm_thick_by_direct_absorption_percent": 0.0}, "ground_state": {"method": "r²SCAN+rVV10", "program": "dft", "energy_above_hull_meV_per_atom": 41, "magnetic_order": "none"}, "notes_on_the_results": {"notes": ["Every transition is moved up by 0.79 eV, which makes the least direct gap 4.55 eV, as in HSE06. That is also its band gap, to within 0.02 eV.", "The transition across r²SCAN+rVV10's least direct gap, at a point near k = (0.01, 0.47, −0.01), is weak: its Kane energy 2|p|²/m is 0.81 eV, as a mean over polarisations. The first transition at that point whose mean Kane energy is 1 eV or more lies 0.22 eV higher.", "Some polarisation reaches 1 per μm at 4.55 eV, and at 5.17 eV all of them do, a spread of 0.62 eV. The first polarisation lies perpendicular to the bc plane and the last along c, 90° apart.", "Up to 12 eV, the mean ε₂, smoothed by 0.1 eV, has peaks of 9.5 at 6.8 eV and 7.5 at 7.6 eV.", "The onsets share the error of HSE06's gap. In our tests on crystals other than halides to which it gave 4 to 6 eV, HSE06 missed 14 measured band gaps by 0.4 eV on average, nearly always too narrow, and 28 edges of absorption by as much, either way."]}, "run_times": {"this_property": ["HSE06 single point with band energies (10 atoms, 70 k-points, bands at 11 k-points): 14 s on 16 vCPUs (Intel Xeon).", "r²SCAN+rVV10 single point with independent-particle optics (10 atoms, 168 k-points, 84-point k-mesh for the optics, 43 bands, k·p interpolation between the k-points): 27 s on 4 vCPUs (Intel Xeon).", "r²SCAN+rVV10 single point with independent-particle optics (10 atoms, 168 k-points, 1 k-point for the optics, 16 empty bands): 16 s on 4 vCPUs (Intel Xeon).", "Together these used 6.6 vCPU-minutes."]}}